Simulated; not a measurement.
{"material": "Rh₂Si on c-BN(001)", "family": "contacts to nitride semiconductors", "design": {"semiconductor": "c-BN", "face": "(001)", "contact": "Rh2Si"}, "name": "Rh₂Si on c-BN(001)", "semiconductor": "c-BN", "semiconductor_face": "(001)", "contact": "Rh2Si", "contact_structure": "Co₂Si type", "contact_space_group": "Pnma", "spin": "none, so any magnetic order is left out", "terminating_element": null, "segregated_element": null, "method": "Periodic cells of alternating semiconductor and contact, each with two interfaces and its own orientation of the contact, which takes the strain. The learned potential PET-MAD chose each cell's endings and arrangement. Our DFT code then relaxed all but the semiconductor's middle in r²SCAN (PAW, 480 eV). A barrier joins r²SCAN's Fermi level to the bulk's HSE06 band edges through the electrostatic potential in that middle, with spin–orbit coupling in the valence edge. It and the interface energy are means of the cell's two interfaces. The interface energy is against the bulk semiconductor and the strained contact, whose strain energy is the learned potential's, at the chemical potentials given, and against the pure element for any added atoms. A relaxation has settled once its forces are under 0.12 eV/Å and the next step promises under 0.03 eV, or once they are under 0.35 eV/Å and two steps have gained under 0.03 eV.", "check_against_measurements": {"summary": "This method failed its comparison with measurements on such contacts. Against published electron barriers of 13 contacts on GaN and AlN, it was 1.16 eV off (root mean square), though studies of n-type and p-type layers differ by more than that among themselves. Within one study, the difference between two contacts was 1.00 eV off, which is worse than the 0.42 eV of predicting none. AlGaN₂, BN, most compounds and interface energies are unchecked. That comparison came before the search was made to favour stoichiometric faces, and a rerun of most of its cases was still worse than predicting none. The calculated gaps of GaN and AlN are 3.15 and 5.61 eV, against a measured 3.43 (Liu et al., MRS Proceedings) and 6.02 (Physical Review B 82, 075208, 2010). So these values are this method's, and aren't known to be a real contact's.", "properties": {}}, "notes": ["every interface is clean and at 0 K; the search lets the outer 3 to 4 Å of each crystal mix, which for a reactive metal can take up most or all of the contact, as that may be only 11 Å thick", "the search is short and can miss the lowest arrangement, and the barriers have no image lowering or band bending", "the k-mesh is shifted to leave out the zone's centre, so states at a band's very edge aren't sampled; a negative barrier means that the Fermi level lies in the band, and its size is rough", "VASP supplied the band edges' small steps from the k-mesh to the true extrema, and the spin–orbit shift"], "electron_barrier_eV": 3.25, "hole_barrier_eV": 2.53, "hse06_band_gap_eV": 5.78, "interface_energy_J_per_m2": 3.96, "values_are": "means over the cells", "cells_without_a_result": 0, "barrier_standard_error_eV": 0.19, "barrier_standard_error_is": "from the 0.27 eV by which such a contact's cells usually scatter", "chemical_potentials_against_the_elements_eV": {"B": -1.32, "N": -1.32, "Rh": -0.56, "Si": -1.12}, "cells": [{"contact_face": "(001)", "contact_strains_percent": [-2.3, -6.3], "area_angstrom2": 39.2, "formula": "B54N53Rh28Si17", "electron_barrier_eV": 3.4, "hole_barrier_eV": 2.38, "interface_energy_J_per_m2": 3.72, "rough_electron_barriers_at_the_semiconductors_upper_and_lower_faces_from_the_field_in_its_middle_eV": [3.47, 3.33], "k_mesh": [6, 4, 1], "largest_force_eV_per_angstrom": 0.328, "relaxation_settled": true, "thickest_mixed_layer_angstrom": 0.0, "contact_atoms": 45, "contact_atoms_over_3.6_angstrom_from_the_semiconductors": 27, "structure_from_the_learned_potential": {"lattice_angstrom": [[5.11, 0.0, 0.0], [0.0, 7.665, 0.0], [0.444, 3.391, 31.592]], "species": ["Rh", "Rh", "Rh", "Rh", "Si", "Rh", "Rh", "Si", "Rh", "Si", "Rh", "Si", "N", "N", "B", "B", "B", "B", "B", "B", "N", "N", "N", "N", "N", "N", "B", "B", "B", "B", "B", "B", "N", "N", "N", "N", "N", "N", "B", "B", "B", "B", "B", "B", "N", "N", "N", "N", "N", "N", "B", "B", "B", "B", "B", "B", "N", "N", "N", "N", "N", "N", "B", "B", "B", "B", "B", "B", "N", "N", "N", "N", "N", "N", "B", "B", "B", "B", "B", "B", "N", "N", "N", "N", "N", "N", "B", "B", "B", "B", "B", "B", "N", "N", "N", "N", "N", "N", "B", "B", "B", "B", "B", "B", "N", "N", "N", "N", "N", "N", "B", "B", "B", "B", "B", "B", "N", "N", "N", "Si", "Rh", "Rh", "Si", "Si", "Rh", "Rh", "Si", "Si", "Rh", "Rh", "Rh", "Rh", "Si", "Si", "Rh", "Rh", "Rh", "Rh", "Si", "Si", "Rh", "Rh", "Rh", "Rh", "Si", "Si", "Rh", "Rh", "Rh", "Rh", "Si", "Si"], "cartesian_positions_angstrom": [[2.483, 7.428, -11.998], [2.48, 3.665, -11.974], [5.076, 7.369, -11.276], [5.081, 3.803, -11.091], [1.128, 1.686, -10.8], [3.468, 1.721, -10.398], [3.417, 5.674, -10.076], [1.112, 5.446, -9.859], [1.557, 0.07, -9.025], [4.035, 7.633, -8.987], [1.326, 2.876, -8.792], [3.901, 3.225, -8.738], [1.216, 4.926, -8.1], [3.787, 4.904, -8.078], [0.059, 0.005, -7.273], [2.517, 5.062, -7.258], [5.076, 5.071, -7.241], [2.487, 0.013, -7.186], [5.083, 2.586, -7.136], [2.562, 2.577, -7.124], [5.109, 6.388, -6.364], [0.016, 1.272, -6.345], [2.548, 6.386, -6.356], [2.585, 1.273, -6.319], [5.096, 3.837, -6.244], [2.543, 3.835, -6.249], [1.269, 6.383, -5.427], [3.831, 6.39, -5.437], [3.849, 1.265, -5.396], [1.284, 1.278, -5.397], [3.826, 3.837, -5.366], [1.27, 3.837, -5.37], [1.274, 7.662, -4.525], [3.834, 7.656, -4.524], [1.278, 2.548, -4.5], [3.836, 2.541, -4.501], [3.831, 5.124, -4.51], [1.272, 5.121, -4.501], [2.554, -0.004, -3.615], [2.557, 2.544, -3.604], [2.556, 5.126, -3.606], [5.109, -0.005, -3.613], [5.113, 2.547, -3.602], [5.104, 5.125, -3.603], [2.555, 1.278, -2.71], [2.555, 3.832, -2.71], [2.555, 6.387, -2.71], [5.11, 1.278, -2.71], [5.11, 3.832, -2.71], [5.11, 6.387, -2.71], [3.832, 6.387, -1.807], [3.832, 1.278, -1.807], [3.832, 3.832, -1.807], [1.278, 6.387, -1.807], [1.278, 1.278, -1.807], [1.278, 3.832, -1.807], [3.832, 7.665, -0.903], [3.832, 2.555, -0.903], [3.832, 5.11, -0.903], [1.278, 7.665, -0.903], [1.278, 2.555, -0.903], [1.278, 5.11, -0.903], [0.0, 5.11, 0.0], [0.0, 0.0, 0.0], [0.0, 2.555, 0.0], [2.555, 5.11, 0.0], [2.555, 0.0, 0.0], [2.555, 2.555, 0.0], [0.0, 6.387, 0.903], [0.0, 1.278, 0.903], [0.0, 3.832, 0.903], [2.555, 6.387, 0.903], [2.555, 1.278, 0.903], [2.555, 3.832, 0.903], [1.278, 3.832, 1.807], [1.278, 6.387, 1.807], [1.278, 1.278, 1.807], [3.832, 3.832, 1.807], [3.832, 6.387, 1.807], [3.832, 1.278, 1.807], [1.278, 5.11, 2.71], [1.278, 7.665, 2.71], [1.278, 2.555, 2.71], [3.832, 5.11, 2.71], [3.832, 7.665, 2.71], [3.832, 2.555, 2.71], [2.545, 2.564, 3.61], [2.545, 5.108, 3.616], [2.546, -0.004, 3.613], [0.011, 2.56, 3.607], [0.012, 5.111, 3.612], [0.011, -0.003, 3.608], [0.009, 1.279, 4.5], [2.542, 1.28, 4.503], [0.012, 3.838, 4.517], [5.121, 6.382, 4.518], [2.545, 3.843, 4.528], [2.546, 6.376, 4.526], [3.83, 1.277, 5.36], [3.842, 3.84, 5.395], [3.84, 6.375, 5.399], [1.276, 1.282, 5.408], [1.274, 3.839, 5.442], [1.274, 6.382, 5.444], [3.835, 2.552, 6.247], [3.828, 7.668, 6.248], [3.855, 5.104, 6.327], [1.271, 2.548, 6.338], [1.273, 0.013, 6.338], [1.269, 5.109, 6.4], [5.084, 2.494, 7.143], [5.08, 0.062, 7.14], [2.585, 0.015, 7.222], [2.586, 2.538, 7.218], [2.604, 5.108, 7.273], [5.088, 5.104, 7.3], [2.692, 6.416, 8.071], [2.69, 3.801, 8.07], [2.704, 1.277, 8.094], [4.424, 1.276, 8.659], [4.695, 3.638, 9.013], [4.696, 6.581, 9.014], [1.85, 3.481, 9.537], [1.85, 6.735, 9.538], [1.191, 1.276, 10.102], [1.121, 5.106, 10.938], [3.928, 5.106, 10.992], [4.316, 1.273, 11.289], [2.926, 7.117, 11.564], [2.927, 3.096, 11.564], [0.377, 3.048, 12.487], [0.378, 7.165, 12.49], [1.515, 1.274, 13.431], [1.515, 5.108, 13.311], [3.81, 1.272, 13.648], [3.894, 5.106, 13.455], [2.155, 3.239, 14.645], [2.158, 6.973, 14.649], [4.514, 3.208, 14.869], [4.517, 7.005, 14.876], [0.559, 1.277, 15.713], [0.534, 5.103, 15.692], [3.112, 1.284, 16.397], [3.112, 5.1, 16.4], [1.944, 3.181, 17.196], [1.949, 7.031, 17.171], [4.701, 3.159, 17.47], [4.69, 7.055, 17.455], [1.358, 1.253, 18.522], [1.271, 5.122, 18.489], [4.166, 1.255, 18.954], [4.006, 5.119, 18.692]]}, "structure_relaxed_in_r2scan": {"lattice_angstrom": [[5.11, 0.0, 0.0], [0.0, 7.665, 0.0], [0.441, 3.397, 31.675]], "species": ["Rh", "Rh", "Rh", "Rh", "Si", "Rh", "Rh", "Si", "Rh", "Si", "Rh", "Si", "N", "N", "B", "B", "B", "B", "B", "B", "N", "N", "N", "N", "N", "N", "B", "B", "B", "B", "B", "B", "N", "N", "N", "N", "N", "N", "B", "B", "B", "B", "B", "B", "N", "N", "N", "N", "N", "N", "B", "B", "B", "B", "B", "B", "N", "N", "N", "N", "N", "N", "B", "B", "B", "B", "B", "B", "N", "N", "N", "N", "N", "N", "B", "B", "B", "B", "B", "B", "N", "N", "N", "N", "N", "N", "B", "B", "B", "B", "B", "B", "N", "N", "N", "N", "N", "N", "B", "B", "B", "B", "B", "B", "N", "N", "N", "N", "N", "N", "B", "B", "B", "B", "B", "B", "N", "N", "N", "Si", "Rh", "Rh", "Si", "Si", "Rh", "Rh", "Si", "Si", "Rh", "Rh", "Rh", "Rh", "Si", "Si", "Rh", "Rh", "Rh", "Rh", "Si", "Si", "Rh", "Rh", "Rh", "Rh", "Si", "Si", "Rh", "Rh", "Rh", "Rh", "Si", "Si"], "cartesian_positions_angstrom": [[2.439, 7.429, -12.0], [2.44, 3.674, -12.018], [5.032, 7.394, -11.293], [5.051, 3.823, -11.125], [1.046, 1.717, -10.813], [3.394, 1.737, -10.41], [3.406, 5.666, -10.106], [1.098, 5.46, -9.846], [1.549, 0.072, -9.078], [4.019, 7.637, -8.998], [1.306, 2.899, -8.809], [3.902, 3.233, -8.762], [1.223, 4.924, -8.104], [3.79, 4.91, -8.106], [0.03, 0.001, -7.267], [2.524, 5.06, -7.277], [5.08, 5.061, -7.261], [2.51, 0.02, -7.219], [5.083, 2.587, -7.151], [2.583, 2.579, -7.153], [5.109, 6.386, -6.37], [0.002, 1.274, -6.353], [2.558, 6.392, -6.378], [2.585, 1.278, -6.336], [5.089, 3.828, -6.256], [2.546, 3.83, -6.268], [1.275, 6.388, -5.451], [3.833, 6.39, -5.449], [3.843, 1.274, -5.408], [1.276, 1.283, -5.426], [3.823, 3.839, -5.383], [1.267, 3.836, -5.398], [1.278, 7.669, -4.534], [3.831, 7.662, -4.524], [1.28, 2.549, -4.514], [3.834, 2.55, -4.499], [3.83, 5.124, -4.512], [1.276, 5.122, -4.519], [2.551, -0.003, -3.616], [2.553, 2.552, -3.607], [2.552, 5.116, -3.613], [5.11, -0.003, -3.619], [5.115, 2.553, -3.608], [5.109, 5.116, -3.613], [2.555, 1.278, -2.71], [2.555, 3.832, -2.71], [2.555, 6.387, -2.71], [5.11, 1.278, -2.71], [5.11, 3.832, -2.71], [5.11, 6.387, -2.71], [3.832, 6.387, -1.807], [3.832, 1.278, -1.807], [3.832, 3.832, -1.807], [1.278, 6.387, -1.807], [1.278, 1.278, -1.807], [1.278, 3.832, -1.807], [3.832, 7.665, -0.903], [3.832, 2.555, -0.903], [3.832, 5.11, -0.903], [1.278, 7.665, -0.903], [1.278, 2.555, -0.903], [1.278, 5.11, -0.903], [0.0, 5.11, 0.0], [0.0, 0.0, 0.0], [0.0, 2.555, 0.0], [2.555, 5.11, 0.0], [2.555, 0.0, 0.0], [2.555, 2.555, 0.0], [0.0, 6.387, 0.903], [0.0, 1.278, 0.903], [0.0, 3.832, 0.903], [2.555, 6.387, 0.903], [2.555, 1.278, 0.903], [2.555, 3.832, 0.903], [1.278, 3.832, 1.807], [1.278, 6.387, 1.807], [1.278, 1.278, 1.807], [3.832, 3.832, 1.807], [3.832, 6.387, 1.807], [3.832, 1.278, 1.807], [1.278, 5.11, 2.71], [1.278, 7.665, 2.71], [1.278, 2.555, 2.71], [3.832, 5.11, 2.71], [3.832, 7.665, 2.71], [3.832, 2.555, 2.71], [2.55, 2.562, 3.61], [2.549, 5.11, 3.618], [2.55, -0.003, 3.609], [0.006, 2.565, 3.61], [0.006, 5.109, 3.614], [0.006, -0.003, 3.612], [0.009, 1.282, 4.498], [2.552, 1.28, 4.492], [0.015, 3.842, 4.526], [5.128, 6.379, 4.521], [2.552, 3.841, 4.527], [2.553, 6.381, 4.522], [3.829, 1.279, 5.362], [3.843, 3.842, 5.41], [3.844, 6.384, 5.404], [1.287, 1.276, 5.402], [1.278, 3.843, 5.454], [1.282, 6.385, 5.45], [3.834, 2.548, 6.251], [3.836, 7.675, 6.25], [3.856, 5.116, 6.325], [1.274, 2.541, 6.332], [1.275, 0.015, 6.338], [1.263, 5.116, 6.404], [5.082, 2.467, 7.132], [5.082, 0.089, 7.134], [2.592, 0.024, 7.219], [2.588, 2.53, 7.219], [2.608, 5.111, 7.274], [5.08, 5.111, 7.299], [2.711, 6.423, 8.077], [2.712, 3.797, 8.075], [2.698, 1.276, 8.103], [4.411, 1.278, 8.664], [4.665, 3.647, 9.012], [4.664, 6.574, 9.012], [1.843, 3.494, 9.535], [1.844, 6.726, 9.537], [1.196, 1.277, 10.075], [1.116, 5.11, 10.944], [3.921, 5.108, 11.106], [4.345, 1.278, 11.322], [2.902, 7.129, 11.599], [2.899, 3.089, 11.597], [0.34, 3.096, 12.544], [0.341, 7.129, 12.543], [1.476, 1.279, 13.476], [1.462, 5.112, 13.38], [3.793, 1.279, 13.673], [3.852, 5.11, 13.556], [2.118, 3.233, 14.684], [2.12, 6.988, 14.685], [4.476, 3.203, 14.93], [4.477, 7.018, 14.926], [0.514, 1.278, 15.769], [0.498, 5.109, 15.758], [3.078, 1.287, 16.451], [3.075, 5.114, 16.443], [1.898, 3.192, 17.232], [1.909, 7.04, 17.236], [4.644, 3.185, 17.537], [4.648, 7.05, 17.523], [1.291, 1.28, 18.566], [1.253, 5.118, 18.538], [4.097, 1.276, 18.981], [3.982, 5.12, 18.794]]}}, {"contact_face": "(010)", "contact_strains_percent": [4.1, -6.3], "area_angstrom2": 39.2, "formula": "B54N48Rh32Si16", "electron_barrier_eV": 3.11, "hole_barrier_eV": 2.67, "interface_energy_J_per_m2": 4.19, "k_mesh": [6, 4, 1], "largest_force_eV_per_angstrom": 0.295, "relaxation_settled": true, "thickest_mixed_layer_angstrom": 0.0, "contact_atoms": 48, "contact_atoms_over_3.6_angstrom_from_the_semiconductors": 36, "structure_from_the_learned_potential": {"lattice_angstrom": [[5.11, 0.0, 0.0], [0.0, 7.665, 0.0], [-0.062, -2.552, 31.861]], "species": ["Rh", "Rh", "Rh", "Rh", "Si", "Si", "Rh", "Rh", "Rh", "Rh", "Si", "Si", "B", "B", "B", "B", "B", "B", "N", "N", "N", "N", "N", "N", "B", "B", "B", "B", "B", "B", "N", "N", "N", "N", "N", "N", "B", "B", "B", "B", "B", "B", "N", "N", "N", "N", "N", "N", "B", "B", "B", "B", "B", "B", "N", "N", "N", "N", "N", "N", "B", "B", "B", "B", "B", "B", "N", "N", "N", "N", "N", "N", "B", "B", "B", "B", "B", "B", "N", "N", "N", "N", "N", "N", "B", "B", "B", "B", "B", "B", "N", "N", "N", "N", "N", "N", "B", "B", "B", "B", "B", "B", "N", "N", "N", "N", "N", "N", "B", "B", "B", "B", "B", "B", "Si", "Si", "Rh", "Rh", "Rh", "Rh", "Rh", "Rh", "Si", "Si", "Rh", "Rh", "Si", "Si", "Rh", "Rh", "Rh", "Rh", "Rh", "Rh", "Si", "Rh", "Rh", "Si", "Si", "Si", "Rh", "Rh", "Rh", "Rh", "Rh", "Rh", "Si", "Rh", "Rh", "Si"], "cartesian_positions_angstrom": [[2.426, 6.269, -10.998], [4.978, 1.392, -10.998], [0.566, 4.222, -10.961], [3.12, 3.439, -10.958], [2.194, 1.096, -10.967], [4.756, 6.565, -10.967], [1.513, 2.468, -8.972], [4.077, 5.199, -8.972], [0.997, 7.427, -8.968], [3.551, 0.234, -8.969], [1.574, 5.029, -8.955], [4.116, 2.626, -8.95], [2.51, 7.658, -7.227], [5.064, 0.012, -7.227], [2.675, 5.108, -7.215], [0.106, 2.555, -7.218], [2.464, 2.546, -7.165], [5.021, 5.126, -7.165], [5.1, 1.28, -6.335], [2.593, 3.826, -6.331], [2.544, 6.387, -6.339], [0.038, 3.841, -6.339], [2.529, 1.272, -6.324], [5.098, 6.398, -6.324], [3.822, 1.28, -5.415], [1.276, 6.389, -5.407], [1.292, 3.838, -5.404], [3.827, 6.393, -5.404], [3.851, 3.822, -5.405], [1.266, 1.274, -5.397], [3.833, 2.552, -4.518], [1.28, 5.11, -4.521], [3.83, 0.004, -4.523], [3.837, 5.106, -4.522], [1.281, 2.556, -4.516], [1.274, -0.0, -4.516], [2.556, 0.002, -3.604], [2.554, 2.554, -3.6], [2.56, 5.11, -3.606], [5.108, -0.001, -3.603], [5.113, 2.555, -3.604], [5.111, 5.111, -3.603], [2.555, 1.278, -2.71], [2.555, 3.832, -2.71], [2.555, 6.387, -2.71], [5.11, 1.278, -2.71], [5.11, 3.832, -2.71], [5.11, 6.387, -2.71], [3.832, 6.387, -1.807], [3.832, 1.278, -1.807], [3.832, 3.832, -1.807], [1.278, 6.387, -1.807], [1.278, 1.278, -1.807], [1.278, 3.832, -1.807], [3.832, 7.665, -0.903], [3.832, 2.555, -0.903], [3.832, 5.11, -0.903], [1.278, 7.665, -0.903], [1.278, 2.555, -0.903], [1.278, 5.11, -0.903], [0.0, 5.11, 0.0], [0.0, 0.0, 0.0], [0.0, 2.555, 0.0], [2.555, 5.11, 0.0], [2.555, 0.0, 0.0], [2.555, 2.555, 0.0], [0.0, 6.387, 0.903], [0.0, 1.278, 0.903], [0.0, 3.832, 0.903], [2.555, 6.387, 0.903], [2.555, 1.278, 0.903], [2.555, 3.832, 0.903], [1.278, 3.832, 1.807], [1.278, 6.387, 1.807], [1.278, 1.278, 1.807], [3.832, 3.832, 1.807], [3.832, 6.387, 1.807], [3.832, 1.278, 1.807], [1.278, 5.11, 2.71], [1.278, 7.665, 2.71], [1.278, 2.555, 2.71], [3.832, 5.11, 2.71], [3.832, 7.665, 2.71], [3.832, 2.555, 2.71], [2.554, 2.556, 3.601], [2.555, 5.112, 3.601], [2.556, -0.002, 3.598], [0.002, 2.558, 3.598], [0.0, 5.113, 3.6], [0.0, -0.002, 3.6], [5.11, 6.386, 4.514], [0.008, 1.279, 4.506], [2.557, 3.835, 4.512], [5.108, 3.834, 4.51], [2.564, 1.276, 4.507], [2.556, 6.388, 4.515], [1.29, 1.277, 5.389], [3.845, 1.278, 5.392], [1.277, 3.831, 5.397], [1.275, 6.386, 5.399], [3.832, 6.39, 5.401], [3.831, 3.838, 5.401], [1.293, 2.552, 6.31], [3.853, 0.004, 6.31], [1.296, 7.667, 6.314], [3.851, 2.555, 6.314], [1.248, 5.104, 6.325], [3.803, 5.117, 6.327], [2.582, 0.037, 7.146], [0.024, 2.521, 7.149], [2.514, 5.081, 7.202], [5.069, 5.134, 7.201], [2.58, 2.544, 7.226], [0.026, 0.015, 7.228], [4.803, 3.923, 8.89], [2.243, 6.287, 8.892], [0.316, 1.539, 8.908], [2.872, 1.012, 8.909], [5.006, 6.489, 8.95], [2.453, 3.728, 8.952], [0.728, 4.684, 10.919], [3.282, 5.542, 10.922], [4.209, 0.16, 10.958], [1.657, 2.398, 10.962], [3.987, 2.608, 10.996], [1.43, 7.616, 10.997], [4.697, 3.982, 12.943], [2.139, 6.24, 12.943], [2.356, 3.775, 12.942], [4.909, 6.448, 12.944], [3.076, 0.886, 12.972], [0.521, 1.672, 12.975], [0.743, 4.736, 14.938], [3.298, 5.49, 14.939], [4.24, 0.136, 14.932], [4.014, 2.654, 14.933], [1.462, 7.569, 14.933], [1.684, 2.425, 14.933], [4.691, 3.97, 16.916], [2.134, 6.252, 16.917], [2.35, 3.753, 16.927], [4.904, 6.47, 16.928], [3.077, 0.899, 16.903], [0.522, 1.658, 16.903], [0.727, 4.729, 18.902], [3.282, 5.497, 18.903], [4.232, 0.148, 18.901], [4.021, 2.618, 18.89], [1.468, 7.605, 18.891], [1.675, 2.412, 18.899]]}, "structure_relaxed_in_r2scan": {"lattice_angstrom": [[5.11, 0.0, 0.0], [0.0, 7.665, 0.0], [0.071, -2.542, 31.9]], "species": ["Rh", "Rh", "Rh", "Rh", "Si", "Si", "Rh", "Rh", "Rh", "Rh", "Si", "Si", "B", "B", "B", "B", "B", "B", "N", "N", "N", "N", "N", "N", "B", "B", "B", "B", "B", "B", "N", "N", "N", "N", "N", "N", "B", "B", "B", "B", "B", "B", "N", "N", "N", "N", "N", "N", "B", "B", "B", "B", "B", "B", "N", "N", "N", "N", "N", "N", "B", "B", "B", "B", "B", "B", "N", "N", "N", "N", "N", "N", "B", "B", "B", "B", "B", "B", "N", "N", "N", "N", "N", "N", "B", "B", "B", "B", "B", "B", "N", "N", "N", "N", "N", "N", "B", "B", "B", "B", "B", "B", "N", "N", "N", "N", "N", "N", "B", "B", "B", "B", "B", "B", "Si", "Si", "Rh", "Rh", "Rh", "Rh", "Rh", "Rh", "Si", "Si", "Rh", "Rh", "Si", "Si", "Rh", "Rh", "Rh", "Rh", "Rh", "Rh", "Si", "Rh", "Rh", "Si", "Si", "Si", "Rh", "Rh", "Rh", "Rh", "Rh", "Rh", "Si", "Rh", "Rh", "Si"], "cartesian_positions_angstrom": [[2.332, 6.273, -11.003], [4.887, 1.366, -11.003], [0.522, 4.203, -10.981], [3.078, 3.436, -10.981], [2.127, 1.124, -10.978], [4.682, 6.515, -10.978], [1.419, 2.476, -8.984], [3.972, 5.162, -8.984], [0.838, 7.427, -9.011], [3.393, 0.211, -9.01], [1.447, 5.048, -8.919], [4.004, 2.59, -8.918], [2.506, 7.656, -7.21], [5.061, -0.019, -7.21], [2.564, 5.104, -7.199], [0.017, 2.53, -7.195], [2.541, 2.547, -7.201], [5.09, 5.094, -7.198], [5.089, 1.25, -6.323], [2.564, 3.823, -6.328], [2.531, 6.382, -6.326], [0.011, 3.814, -6.332], [2.526, 1.267, -6.328], [5.081, 6.372, -6.324], [3.813, 1.268, -5.418], [1.258, 6.387, -5.414], [1.272, 3.829, -5.421], [3.81, 6.383, -5.415], [3.831, 3.823, -5.422], [1.26, 1.268, -5.414], [3.832, 2.547, -4.515], [1.277, 5.103, -4.516], [3.827, -0.008, -4.511], [3.828, 5.104, -4.515], [1.273, 2.549, -4.516], [1.269, -0.003, -4.509], [2.548, -0.001, -3.613], [2.552, 2.555, -3.615], [2.55, 5.111, -3.613], [5.104, 0.001, -3.611], [5.106, 2.555, -3.613], [5.107, 5.109, -3.615], [2.555, 1.278, -2.71], [2.555, 3.832, -2.71], [2.555, 6.387, -2.71], [5.11, 1.278, -2.71], [5.11, 3.832, -2.71], [5.11, 6.387, -2.71], [3.832, 6.387, -1.807], [3.832, 1.278, -1.807], [3.832, 3.832, -1.807], [1.278, 6.387, -1.807], [1.278, 1.278, -1.807], [1.278, 3.832, -1.807], [3.832, 7.665, -0.903], [3.832, 2.555, -0.903], [3.832, 5.11, -0.903], [1.278, 7.665, -0.903], [1.278, 2.555, -0.903], [1.278, 5.11, -0.903], [0.0, 5.11, 0.0], [0.0, 0.0, 0.0], [0.0, 2.555, 0.0], [2.555, 5.11, 0.0], [2.555, 0.0, 0.0], [2.555, 2.555, 0.0], [0.0, 6.387, 0.903], [0.0, 1.278, 0.903], [0.0, 3.832, 0.903], [2.555, 6.387, 0.903], [2.555, 1.278, 0.903], [2.555, 3.832, 0.903], [1.278, 3.832, 1.807], [1.278, 6.387, 1.807], [1.278, 1.278, 1.807], [3.832, 3.832, 1.807], [3.832, 6.387, 1.807], [3.832, 1.278, 1.807], [1.278, 5.11, 2.71], [1.278, 7.665, 2.71], [1.278, 2.555, 2.71], [3.832, 5.11, 2.71], [3.832, 7.665, 2.71], [3.832, 2.555, 2.71], [2.556, 2.551, 3.618], [2.555, 5.115, 3.612], [2.554, 0.003, 3.618], [-0.001, 2.548, 3.618], [-0.0, 5.11, 3.612], [0.001, -0.002, 3.617], [5.113, 6.384, 4.509], [-0.001, 1.274, 4.526], [2.556, 3.836, 4.502], [5.11, 3.829, 4.509], [2.554, 1.276, 4.526], [2.552, 6.392, 4.515], [1.28, 1.277, 5.431], [3.834, 1.279, 5.432], [1.283, 3.837, 5.404], [1.27, 6.381, 5.418], [3.837, 6.377, 5.408], [3.825, 3.833, 5.411], [1.296, 2.57, 6.328], [3.851, -0.017, 6.326], [1.281, 7.66, 6.337], [3.837, 2.561, 6.341], [1.25, 5.1, 6.313], [3.805, 5.11, 6.314], [2.577, -0.087, 7.183], [0.023, 2.643, 7.185], [2.517, 5.118, 7.182], [5.073, 5.099, 7.182], [2.567, 2.611, 7.235], [0.012, -0.057, 7.234], [4.801, 3.925, 8.9], [2.246, 6.294, 8.9], [0.374, 1.561, 8.941], [2.929, 0.993, 8.941], [5.012, 6.474, 8.98], [2.458, 3.745, 8.98], [0.739, 4.686, 10.949], [3.294, 5.533, 10.948], [4.252, 0.134, 10.989], [1.697, 2.42, 10.989], [4.036, 2.596, 11.001], [1.481, 7.624, 11.0], [4.737, 3.972, 12.959], [2.182, 6.247, 12.958], [2.391, 3.75, 12.97], [4.946, 6.469, 12.97], [3.117, 0.909, 12.994], [0.562, 1.646, 12.994], [0.788, 4.747, 14.949], [3.343, 5.473, 14.949], [4.287, 0.14, 14.952], [4.082, 2.658, 14.969], [1.528, 7.561, 14.969], [1.732, 2.414, 14.952], [4.741, 3.977, 16.944], [2.186, 6.243, 16.944], [2.382, 3.742, 16.937], [4.937, 6.477, 16.937], [3.138, 0.908, 16.938], [0.584, 1.647, 16.938], [0.781, 4.754, 18.927], [3.336, 5.465, 18.927], [4.287, 0.138, 18.933], [4.093, 2.643, 18.916], [1.538, 7.576, 18.916], [1.732, 2.417, 18.933]]}}], "notes_on_the_results": {"known_limit": "This design's search didn't favour stoichiometric faces.", "notes": ["the chemical potentials given are in the middle of the range that the two crystals allow; the search could add or remove atoms at those, as if from a reservoir, and the interface energy includes what that gained; had the two crystals been their only source, with pure elements left over, the same cells would give about 5.2 J/m², or less if those elements reacted in turn"]}, "run_times": ["structure search with the learned potential PET-MAD, 2 runs (150 to 152 atoms): 715 to 740 s each on 16 vCPUs (Intel Xeon).", "r²SCAN relaxation in our DFT code, 2 runs (150 to 152 atoms): 287 to 298 s each on 16 vCPUs (AMD EPYC, Intel Xeon).", "r²SCAN single point in our DFT code (152 atoms): 509 s on 16 vCPUs (AMD EPYC).", "r²SCAN single point in our DFT code (150 atoms): 119 s on 16 vCPUs (AMD EPYC)."]}